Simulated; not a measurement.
{"formula": "CsBF4", "space_group": "Pnma", "property": "infrared spectrum", "method": {"name": "r²SCAN, from the harmonic vibrations at Γ and the Born charges", "program": "dft", "known_error": "In our tests of r²SCAN on 200 measured infrared and Raman lines of 41 crystals, half of the frequencies were within 1.6% and nine in ten within 7%, soft ones worst, but no intensity was compared with a measurement."}, "notes": ["By symmetry, the optical modes are 11Ag + 7B1g + 11B2g + 7B3g, seen in Raman spectra alone; 10B1u + 6B2u + 10B3u, seen in infrared spectra alone; and 7Au, seen in neither.", "Only a few kinds of bond are examined in naming a mode's motion, so it may also stretch others.", "The lines are at their harmonic, transverse frequencies. Stability away from Γ wasn't calculated. Intensities are areas, averaged over directions and for a mole of the formula as it's written. A relative one has the largest as 100, and is null where symmetry forbids the line. Brackets give the direction of the field that is absorbed. Only the main shares of the kinetic energy are given.", "The remaining notes are on the crystal's structure and ground state.", "The gap of a halide in r²SCAN is typically 25 to 35% too narrow, by our tests."], "caution": "Some of these results are doubtful; see the notes after them.", "values": {"infrared_active_lines": 26, "strongest_line_cm-1": 1018, "its_intensity_km_per_mol": 635, "total_intensity_km_per_mol": 2034, "highest_polar_longitudinal_frequency_cm-1": 1154, "lines": [{"frequency_cm-1": 20, "symmetry": "Ag", "relative_intensity": null, "raman_active": true, "kinetic_energy": "F 74%, Cs 21%"}, {"frequency_cm-1": 40, "symmetry": "Ag", "relative_intensity": null, "raman_active": true, "kinetic_energy": "Cs 74%, F 23%"}, {"frequency_cm-1": 41, "symmetry": "B1g", "relative_intensity": null, "raman_active": true, "kinetic_energy": "Cs 73%, F 23%"}, {"frequency_cm-1": 42, "symmetry": "B3g", "relative_intensity": null, "raman_active": true, "kinetic_energy": "Cs 85%, F 15%"}, {"frequency_cm-1": 44, "symmetry": "B2g", "relative_intensity": null, "raman_active": true, "kinetic_energy": "F 52%, Cs 42%"}, {"frequency_cm-1": 45, "symmetry": "Au", "relative_intensity": null, "raman_active": false, "kinetic_energy": "Cs 48%, F 48%"}, {"frequency_cm-1": 50, "symmetry": "B3u (∥ a)", "relative_intensity": 1, "raman_active": false, "kinetic_energy": "F 83%, Cs 16%", "motion": "turns BF₄ groups"}, {"frequency_cm-1": 51, "symmetry": "Au", "relative_intensity": null, "raman_active": false, "kinetic_energy": "F 54%, Cs 42%"}, {"frequency_cm-1": 54, "symmetry": "B2u (∥ b)", "relative_intensity": 2, "raman_active": false, "kinetic_energy": "F 78%, Cs 18%"}, {"frequency_cm-1": 57, "symmetry": "B2g", "relative_intensity": null, "raman_active": true, "kinetic_energy": "F 70%, Cs 27%"}, {"frequency_cm-1": 57, "symmetry": "B3u (∥ a)", "relative_intensity": 0, "raman_active": false, "kinetic_energy": "Cs 53%, F 41%"}, {"frequency_cm-1": 58, "symmetry": "Ag", "relative_intensity": null, "raman_active": true, "kinetic_energy": "Cs 74%, F 25%"}, {"frequency_cm-1": 61, "symmetry": "B1u (∥ c)", "relative_intensity": 0, "raman_active": false, "kinetic_energy": "F 70%, Cs 27%"}, {"frequency_cm-1": 72, "symmetry": "B1u (∥ c)", "relative_intensity": 0, "raman_active": false, "kinetic_energy": "Cs 70%, F 28%"}, {"frequency_cm-1": 75, "symmetry": "B3g", "relative_intensity": null, "raman_active": true, "kinetic_energy": "F 87%", "motion": "shifts BF₄ groups"}, {"frequency_cm-1": 75, "symmetry": "B1g", "relative_intensity": null, "raman_active": true, "kinetic_energy": "F 85%"}, {"frequency_cm-1": 81, "symmetry": "B3u (∥ a)", "relative_intensity": 0, "raman_active": false, "kinetic_energy": "F 51%, Cs 42%", "motion": "shifts BF₄ groups"}, {"frequency_cm-1": 84, "symmetry": "Ag", "relative_intensity": null, "raman_active": true, "kinetic_energy": "F 82%", "motion": "shifts BF₄ groups"}, {"frequency_cm-1": 85, "symmetry": "B3g", "relative_intensity": null, "raman_active": true, "kinetic_energy": "F 92%", "motion": "turns BF₄ groups"}, {"frequency_cm-1": 86, "symmetry": "B2g", "relative_intensity": null, "raman_active": true, "kinetic_energy": "Cs 94%"}, {"frequency_cm-1": 89, "symmetry": "B1u (∥ c)", "relative_intensity": 5, "raman_active": false, "kinetic_energy": "F 52%, Cs 41%", "motion": "shifts BF₄ groups"}, {"frequency_cm-1": 89, "symmetry": "B1g", "relative_intensity": null, "raman_active": true, "kinetic_energy": "F 96%", "motion": "turns BF₄ groups"}, {"frequency_cm-1": 89, "symmetry": "B2g", "relative_intensity": null, "raman_active": true, "kinetic_energy": "F 63%, Cs 28%", "motion": "shifts BF₄ groups"}, {"frequency_cm-1": 92, "symmetry": "Au", "relative_intensity": null, "raman_active": false, "kinetic_energy": "F 96%", "motion": "turns BF₄ groups"}, {"frequency_cm-1": 93, "symmetry": "B3g", "relative_intensity": null, "raman_active": true, "kinetic_energy": "F 94%", "motion": "turns BF₄ groups"}, {"frequency_cm-1": 97, "symmetry": "B1g", "relative_intensity": null, "raman_active": true, "kinetic_energy": "F 84%", "motion": "turns BF₄ groups"}, {"frequency_cm-1": 99, "symmetry": "B2u (∥ b)", "relative_intensity": 3, "raman_active": false, "kinetic_energy": "F 76%, Cs 20%"}, {"frequency_cm-1": 99, "symmetry": "Au", "relative_intensity": null, "raman_active": false, "kinetic_energy": "F 91%", "motion": "turns BF₄ groups"}, {"frequency_cm-1": 101, "symmetry": "B2u (∥ b)", "relative_intensity": 0, "raman_active": false, "kinetic_energy": "F 99%", "motion": "turns BF₄ groups"}, {"frequency_cm-1": 110, "symmetry": "B2g", "relative_intensity": null, "raman_active": true, "kinetic_energy": "F 84%", "motion": "shifts BF₄ groups"}, {"frequency_cm-1": 111, "symmetry": "Ag", "relative_intensity": null, "raman_active": true, "kinetic_energy": "F 71%, Cs 23%"}, {"frequency_cm-1": 113, "symmetry": "B3u (∥ a)", "relative_intensity": 5, "raman_active": false, "kinetic_energy": "F 66%, Cs 29%"}, {"frequency_cm-1": 117, "symmetry": "B1u (∥ c)", "relative_intensity": 0, "raman_active": false, "kinetic_energy": "F 90%", "motion": "shifts BF₄ groups"}, {"frequency_cm-1": 349, "symmetry": "B2g", "relative_intensity": null, "raman_active": true, "kinetic_energy": "F 100%", "motion": "bends BF₄ groups"}, {"frequency_cm-1": 349, "symmetry": "B1u (∥ c)", "relative_intensity": 0, "raman_active": false, "kinetic_energy": "F 100%", "motion": "bends BF₄ groups"}, {"frequency_cm-1": 349, "symmetry": "Ag", "relative_intensity": null, "raman_active": true, "kinetic_energy": "F 100%", "motion": "bends BF₄ groups"}, {"frequency_cm-1": 354, "symmetry": "B3g", "relative_intensity": null, "raman_active": true, "kinetic_energy": "F 100%", "motion": "bends BF₄ groups"}, {"frequency_cm-1": 355, "symmetry": "B1g", "relative_intensity": null, "raman_active": true, "kinetic_energy": "F 100%", "motion": "bends BF₄ groups"}, {"frequency_cm-1": 355, "symmetry": "B3u (∥ a)", "relative_intensity": 0, "raman_active": false, "kinetic_energy": "F 100%", "motion": "bends BF₄ groups"}, {"frequency_cm-1": 357, "symmetry": "Au", "relative_intensity": null, "raman_active": false, "kinetic_energy": "F 100%", "motion": "bends BF₄ groups"}, {"frequency_cm-1": 357, "symmetry": "B2u (∥ b)", "relative_intensity": 0, "raman_active": false, "kinetic_energy": "F 100%", "motion": "bends BF₄ groups"}, {"frequency_cm-1": 513, "symmetry": "B1u (∥ c)", "relative_intensity": 1, "raman_active": false, "kinetic_energy": "F 93%", "motion": "bends BF₄ groups"}, {"frequency_cm-1": 514, "symmetry": "Au", "relative_intensity": null, "raman_active": false, "kinetic_energy": "F 93%", "motion": "bends BF₄ groups"}, {"frequency_cm-1": 514, "symmetry": "B2u (∥ b)", "relative_intensity": 1, "raman_active": false, "kinetic_energy": "F 93%", "motion": "bends BF₄ groups"}, {"frequency_cm-1": 515, "symmetry": "B3u (∥ a)", "relative_intensity": 0, "raman_active": false, "kinetic_energy": "F 92%", "motion": "bends BF₄ groups"}, {"frequency_cm-1": 516, "symmetry": "B2g", "relative_intensity": null, "raman_active": true, "kinetic_energy": "F 93%", "motion": "bends BF₄ groups"}, {"frequency_cm-1": 517, "symmetry": "Ag", "relative_intensity": null, "raman_active": true, "kinetic_energy": "F 93%", "motion": "bends BF₄ groups"}, {"frequency_cm-1": 518, "symmetry": "B1g", "relative_intensity": null, "raman_active": true, "kinetic_energy": "F 93%", "motion": "bends BF₄ groups"}, {"frequency_cm-1": 518, "symmetry": "B3g", "relative_intensity": null, "raman_active": true, "kinetic_energy": "F 93%", "motion": "bends BF₄ groups"}, {"frequency_cm-1": 523, "symmetry": "Ag", "relative_intensity": null, "raman_active": true, "kinetic_energy": "F 92%", "motion": "bends BF₄ groups"}, {"frequency_cm-1": 523, "symmetry": "B3u (∥ a)", "relative_intensity": 1, "raman_active": false, "kinetic_energy": "F 92%", "motion": "bends BF₄ groups"}, {"frequency_cm-1": 523, "symmetry": "B1u (∥ c)", "relative_intensity": 0, "raman_active": false, "kinetic_energy": "F 93%", "motion": "bends BF₄ groups"}, {"frequency_cm-1": 526, "symmetry": "B2g", "relative_intensity": null, "raman_active": true, "kinetic_energy": "F 93%", "motion": "bends BF₄ groups"}, {"frequency_cm-1": 765, "symmetry": "B3u (∥ a)", "relative_intensity": 0, "raman_active": false, "kinetic_energy": "F 100%", "motion": "stretches B–F symmetrically"}, {"frequency_cm-1": 765, "symmetry": "B1u (∥ c)", "relative_intensity": 0, "raman_active": false, "kinetic_energy": "F 100%", "motion": "stretches B–F symmetrically"}, {"frequency_cm-1": 765, "symmetry": "Ag", "relative_intensity": null, "raman_active": true, "kinetic_energy": "F 100%", "motion": "stretches B–F symmetrically"}, {"frequency_cm-1": 766, "symmetry": "B2g", "relative_intensity": null, "raman_active": true, "kinetic_energy": "F 100%", "motion": "stretches B–F symmetrically"}, {"frequency_cm-1": 1018, "symmetry": "B2u (∥ b)", "relative_intensity": 100, "raman_active": false, "kinetic_energy": "B 81%, F 19%", "motion": "stretches B–F antisymmetrically"}, {"frequency_cm-1": 1018, "symmetry": "Au", "relative_intensity": null, "raman_active": false, "kinetic_energy": "B 81%, F 19%", "motion": "stretches B–F antisymmetrically"}, {"frequency_cm-1": 1033, "symmetry": "B1g", "relative_intensity": null, "raman_active": true, "kinetic_energy": "B 81%, F 19%", "motion": "stretches B–F antisymmetrically"}, {"frequency_cm-1": 1034, "symmetry": "B3g", "relative_intensity": null, "raman_active": true, "kinetic_energy": "B 81%, F 19%", "motion": "stretches B–F antisymmetrically"}, {"frequency_cm-1": 1041, "symmetry": "B3u (∥ a)", "relative_intensity": 32, "raman_active": false, "kinetic_energy": "B 80%, F 20%", "motion": "stretches B–F antisymmetrically"}, {"frequency_cm-1": 1047, "symmetry": "B1u (∥ c)", "relative_intensity": 94, "raman_active": false, "kinetic_energy": "B 80%, F 20%", "motion": "stretches B–F antisymmetrically"}, {"frequency_cm-1": 1052, "symmetry": "Ag", "relative_intensity": null, "raman_active": true, "kinetic_energy": "B 80%, F 20%", "motion": "stretches B–F antisymmetrically"}, {"frequency_cm-1": 1074, "symmetry": "Ag", "relative_intensity": null, "raman_active": true, "kinetic_energy": "B 80%, F 20%", "motion": "stretches B–F antisymmetrically"}, {"frequency_cm-1": 1078, "symmetry": "B2g", "relative_intensity": null, "raman_active": true, "kinetic_energy": "B 80%, F 20%", "motion": "stretches B–F antisymmetrically"}, {"frequency_cm-1": 1085, "symmetry": "B3u (∥ a)", "relative_intensity": 71, "raman_active": false, "kinetic_energy": "B 80%, F 20%", "motion": "stretches B–F antisymmetrically"}, {"frequency_cm-1": 1091, "symmetry": "B2g", "relative_intensity": null, "raman_active": true, "kinetic_energy": "B 80%, F 20%", "motion": "stretches B–F antisymmetrically"}, {"frequency_cm-1": 1150, "symmetry": "B1u (∥ c)", "relative_intensity": 2, "raman_active": false, "kinetic_energy": "B 80%, F 20%", "motion": "stretches B–F antisymmetrically"}]}, "structure": {"cell": {"a": 9.73, "b": 5.702, "c": 7.653}, "sites": [["Cs", "4c", 0.1967, 0.25, 0.1559], ["B", "4c", 0.0406, 0.25, 0.7047], ["F", "4c", 0.1237, 0.25, 0.556], ["F", "4c", 0.4013, 0.25, 0.8405], ["F", "8d", 0.0693, 0.0494, 0.806]], "relaxed_in": "r²SCAN", "starting_structure": "a measured one from the Crystallography Open Database"}, "ground_state": {"method": "r²SCAN", "program": "dft", "energy_above_hull_meV_per_atom": 0, "magnetic_order": "none"}, "notes_on_the_results": {"notes": ["The second strongest line, at 1047 cm⁻¹, is 94% as strong as the strongest, so a small error could make them change places.", "The Born charges, as means over directions and each element's atoms, are 1.30 for Cs, 2.30 for B and −0.90 for F. A line's dipole needn't follow from the mean Born charges, since their principal values run from −1.39 to −0.61 for F.", "The lowest vibration at Γ, at 20 cm⁻¹, is too near zero to tell whether the crystal would distort.", "The remaining notes are on the crystal's structure and ground state.", "Learned potentials relaxed some other structures of this formula and put them higher, and DFT didn't calculate them, so one may still be lower."]}, "run_times": {"this_property": ["r²SCAN DFPT Γ-point phonons, permittivity and Born charges with their ground state (24 atoms, 24 k-points, further k-points of its own for the field's response): 32 s on 16 vCPUs (AMD EPYC)."]}}